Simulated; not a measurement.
{"formula": "Cd4Te2SeS", "space_group": "I-42m", "property": "electronic permittivity and Born charges", "method": {"name": "HSE06 perturbation theory, with the ions held, on the structure from r²SCAN+rVV10", "program": "dft", "known_error": "In our tests of HSE06 on 19 crystals without moments, the electronic permittivity was typically 2% from the measured one, and at worst 35% too low."}, "notes": ["Those differ slightly, which adds to the error of any difference between the runs, and can by itself fail a check.", "The indices and the reflectance, at normal incidence, hold well below the gap and above the vibrations, and the polarisability is by Clausius and Mossotti's relation. A single permittivity is a mean over directions, and the single index and the reflectance follow from the mean electronic permittivity. The principal indices are listed lowest first, and the birefringence is their spread.", "Tensors have x along a and y in the plane of a and b, and a Born tensor is that of the atom at its site's listed position, with a row for each direction of the field.", "The structure's stability wasn't tested in HSE06.", "The values leave out spin–orbit coupling.", "The remaining notes are on the crystal's structure and ground state.", "Without spin–orbit coupling, a narrow gap in r²SCAN+rVV10 of a compound of Sb, Te, Hg or Tl can be too wide as well as too narrow.", "With spin–orbit coupling a gap in r²SCAN+rVV10 is usually too narrow, so it needn't be nearer the real one than the gap without."], "caution": "Some of these results are doubtful; see the notes after them.", "values": {"electronic_permittivity": 6.42, "refractive_index": 2.53, "principal_refractive_indices": [2.53, 2.535, 2.535], "birefringence": 0.005, "reflectance_below_the_gap": 0.188, "electronic_polarisability_Å3_per_formula_unit": 37.4, "electronic_permittivity_tensor": [[6.43, 0, 0], [0, 6.43, 0], [0, 0, 6.4]], "born_charges_e": [{"site": "Cd", "mean": 2.23, "tensor": [[2.24, 0.05, 0.01], [0.05, 2.24, 0.01], [0.02, 0.02, 2.22]]}, {"site": "Te", "mean": -1.99, "tensor": [[-1.91, 0.03, 0], [-0.03, -1.91, 0], [0, 0, -2.15]]}, {"site": "Se", "mean": -2.33, "tensor": [[-2.45, 0, 0], [0, -2.45, 0], [0, 0, -2.09]]}, {"site": "S", "mean": -2.62, "tensor": [[-2.68, 0, 0], [0, -2.68, 0], [0, 0, -2.49]]}]}, "structure": {"cell": {"a": 6.262, "c": 12.422}, "sites": [["Cd", "8i", 0.2426, 0.2426, 0.3871], ["Te", "4d", 0, 0.5, 0.25], ["Se", "2a", 0, 0, 0], ["S", "2b", 0, 0, 0.5]], "relaxed_in": "r²SCAN+rVV10", "starting_structure": "a calculated one from the Alexandria database"}, "ground_state": {"method": "r²SCAN+rVV10", "program": "dft", "energy_above_hull_meV_per_atom": 26, "magnetic_order": "none"}, "notes_on_the_results": {"notes": ["The field's first k-mesh was too coarse, so HSE06's response is from a finer one.", "Where the gap without exact exchange is narrow or closed, as it is here, HSE06's electronic permittivity can be far off."]}, "run_times": {"this_property": ["HSE06 single point (8 atoms, 32 k-points): 28 s on 16 vCPUs (AMD EPYC).", "HSE06 DFPT permittivity and Born charges with their ground state (8 atoms, 32 k-points): 12 min on 16 vCPUs (AMD EPYC).", "r²SCAN DFPT permittivity and Born charges with their ground state (8 atoms, 32 k-points): 3.4 min on 4 vCPUs (AMD EPYC).", "r²SCAN DFPT permittivity and Born charges with their ground state (8 atoms, 5×5×5 k-mesh, 9×9×9 k-mesh for the density and further k-points of its own for the field's response): 2.9 min on 4 vCPUs (Intel Xeon 6975P-C).", "HSE06 DFPT permittivity and Born charges with their ground state (8 atoms, 147 k-points, further k-points of its own for the field's response): 3.8 min on 32 vCPUs (AMD EPYC).", "Together these used 5.9 vCPU-hours."]}}